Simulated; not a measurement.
{"series": "Ions by the loss of OSiH3 from AlMeₙ(OSiH3), in the gas", "what_changes": "the number of Me ligands, n", "about": "These values are gathered from the members' own records, and the series may have further members that aren't given here. A pair of members is compared in the methods that have both. The methods disagree on it if two put it in opposite orders, each by more than any stated margin, and it's otherwise too close to tell if one is within that margin. Signs are counted likewise. A percentage is null where the mean size is within the margin. Agreement between methods doesn't show that they're right.", "quantities": [{"quantity": "the threshold at 0 K of dissociative attachment, with the electron on what is lost, in eV", "methods_and_checks": ["A threshold is the least energy that an electron has to bring for the parts at rest, with no barrier or resonance calculated, and a negative one means that the step gives out energy. Single points in PySCF, in a triple-zeta basis with diffuse functions (quadruple zeta for CCSD(T)), on ωB97X-D3(BJ) structures, with a shared spin–orbit shift and, unless the value is vertical, zero-point energy. A member may never have been made. Each ion has the lowest form that any start reached. Other isomers weren't searched for, and may lie lower. Thresholds of attachment aren't checked against measurements."], "members": [{"member": "e⁻ + Al(OSiH3) → Al + SiH3O⁻", "ωB97M-V": 2.8, "PBE0-D3(BJ)": 2.63, "r²SCAN-D4": 2.6, "B2GP-PLYP-D3(BJ)": 2.78, "CCSD(T)": 2.73}, {"member": "e⁻ + AlMe(OSiH3) → AlMe + SiH3O⁻", "ωB97M-V": 0.93, "PBE0-D3(BJ)": 1.17, "r²SCAN-D4": 1.31, "B2GP-PLYP-D3(BJ)": 1.17, "CCSD(T)": 1.03}, {"member": "e⁻ + AlMe2(OSiH3) → AlMe2 + SiH3O⁻", "ωB97M-V": 2.78, "PBE0-D3(BJ)": 2.58, "r²SCAN-D4": 2.56, "B2GP-PLYP-D3(BJ)": 2.76, "CCSD(T)": 2.74}], "agreement": {"margin": 0.05, "all methods": {"on_each_member's_sign": {"agree": 3, "disagree": 0}, "on_each_pair's_order": {"agree": 2, "disagree": 0, "too_close_to_tell": 1}}, "PBE0-D3(BJ) against ωB97M-V": {"on_each_member's_sign": {"agree": 3, "disagree": 0}, "on_each_pair's_order": {"agree": 2, "disagree": 0, "too_close_to_tell": 1}, "mean_difference": -0.0433, "mean_absolute_difference_as_percent_of_the_mean_size": 9.4, "mean_absolute_difference_in_changes_between_members_as_percent_of_their_mean_size": 23.5}, "r²SCAN-D4 against ωB97M-V": {"on_each_member's_sign": {"agree": 3, "disagree": 0}, "on_each_pair's_order": {"agree": 2, "disagree": 0, "too_close_to_tell": 1}, "mean_difference": -0.0133, "mean_absolute_difference_as_percent_of_the_mean_size": 12.3, "mean_absolute_difference_in_changes_between_members_as_percent_of_their_mean_size": 32.1}, "B2GP-PLYP-D3(BJ) against ωB97M-V": {"on_each_member's_sign": {"agree": 3, "disagree": 0}, "on_each_pair's_order": {"agree": 2, "disagree": 0, "too_close_to_tell": 1}, "mean_difference": 0.0667, "mean_absolute_difference_as_percent_of_the_mean_size": 4.3, "mean_absolute_difference_in_changes_between_members_as_percent_of_their_mean_size": 13.9}, "CCSD(T) against ωB97M-V": {"on_each_member's_sign": {"agree": 3, "disagree": 0}, "on_each_pair's_order": {"agree": 2, "disagree": 0, "too_close_to_tell": 1}, "mean_difference": -0.00333, "mean_absolute_difference_as_percent_of_the_mean_size": 3.2, "mean_absolute_difference_in_changes_between_members_as_percent_of_their_mean_size": 9.1}}}, {"quantity": "the threshold at 0 K of dissociative ionisation, in eV", "methods_and_checks": ["A threshold is the least energy that an electron has to bring for the parts at rest, with no barrier or resonance calculated, and a negative one means that the step gives out energy. Single points in PySCF, in a triple-zeta basis with diffuse functions (quadruple zeta for CCSD(T)), on ωB97X-D3(BJ) structures, with a shared spin–orbit shift and, unless the value is vertical, zero-point energy. A member may never have been made. Each ion has the lowest form that any start reached. Other isomers weren't searched for, and may lie lower. The check that follows covers only the members that are marked as within it. On 16 measured thresholds of dissociative ionisation (of halomethanes, three hydrides and three carbonyls), ωB97M-V is off by a mean of 0.25 eV (2.1%), which passes the limit of 3% that was set beforehand, as do its trends."], "members": [{"member": "e⁻ + Al(OSiH3) → Al⁺ + SiH3O + 2 e⁻", "ωB97M-V": 11.62, "PBE0-D3(BJ)": 11.77, "r²SCAN-D4": 11.85, "B2GP-PLYP-D3(BJ)": 11.87, "CCSD(T)": 11.96}, {"member": "e⁻ + AlMe(OSiH3) → AlMe⁺ + SiH3O + 2 e⁻", "ωB97M-V": 11.83, "PBE0-D3(BJ)": 11.87, "r²SCAN-D4": 11.95, "B2GP-PLYP-D3(BJ)": 12.05, "CCSD(T)": 12.14}, {"member": "e⁻ + AlMe2(OSiH3) → AlMe2⁺ + SiH3O + 2 e⁻", "ωB97M-V": 11.94, "PBE0-D3(BJ)": 11.83, "r²SCAN-D4": 11.9, "B2GP-PLYP-D3(BJ)": 12.06, "CCSD(T)": 12.18}], "agreement": {"margin": 0.05, "all methods": {"on_each_member's_sign": {"agree": 3, "disagree": 0}, "on_each_pair's_order": {"agree": 1, "disagree": 0, "too_close_to_tell": 2}}, "PBE0-D3(BJ) against ωB97M-V": {"on_each_member's_sign": {"agree": 3, "disagree": 0}, "on_each_pair's_order": {"agree": 2, "disagree": 0, "too_close_to_tell": 1}, "mean_difference": 0.0267, "mean_absolute_difference_as_percent_of_the_mean_size": 0.8, "mean_absolute_difference_in_changes_between_members_as_percent_of_their_mean_size": 81.2}, "r²SCAN-D4 against ωB97M-V": {"on_each_member's_sign": {"agree": 3, "disagree": 0}, "on_each_pair's_order": {"agree": 1, "disagree": 0, "too_close_to_tell": 2}, "mean_difference": 0.103, "mean_absolute_difference_as_percent_of_the_mean_size": 1.1, "mean_absolute_difference_in_changes_between_members_as_percent_of_their_mean_size": 84.4}, "B2GP-PLYP-D3(BJ) against ωB97M-V": {"on_each_member's_sign": {"agree": 3, "disagree": 0}, "on_each_pair's_order": {"agree": 2, "disagree": 0, "too_close_to_tell": 1}, "mean_difference": 0.197, "mean_absolute_difference_as_percent_of_the_mean_size": 1.7, "mean_absolute_difference_in_changes_between_members_as_percent_of_their_mean_size": 40.6}, "CCSD(T) against ωB97M-V": {"on_each_member's_sign": {"agree": 3, "disagree": 0}, "on_each_pair's_order": {"agree": 2, "disagree": 0, "too_close_to_tell": 1}, "mean_difference": 0.297, "mean_absolute_difference_as_percent_of_the_mean_size": 2.5, "mean_absolute_difference_in_changes_between_members_as_percent_of_their_mean_size": 31.3}}}, {"quantity": "the threshold at 0 K of dissociative attachment, with the electron on what remains, in eV", "methods_and_checks": ["A threshold is the least energy that an electron has to bring for the parts at rest, with no barrier or resonance calculated, and a negative one means that the step gives out energy. Single points in PySCF, in a triple-zeta basis with diffuse functions (quadruple zeta for CCSD(T)), on ωB97X-D3(BJ) structures, with a shared spin–orbit shift and, unless the value is vertical, zero-point energy. A member may never have been made. Each ion has the lowest form that any start reached. Other isomers weren't searched for, and may lie lower. Thresholds of attachment aren't checked against measurements."], "members": [{"member": "e⁻ + Al(OSiH3) → Al⁻ + SiH3O", "ωB97M-V": 5.65, "PBE0-D3(BJ)": 5.18, "r²SCAN-D4": 5.1, "B2GP-PLYP-D3(BJ)": 5.69, "CCSD(T)": 5.56}, {"member": "e⁻ + AlMe2(OSiH3) → AlMe2⁻ + SiH3O", "ωB97M-V": 5.02, "PBE0-D3(BJ)": 4.86, "r²SCAN-D4": 4.92, "B2GP-PLYP-D3(BJ)": 5.16, "CCSD(T)": 5.03}], "agreement": {"margin": 0.05, "all methods": {"on_each_member's_sign": {"agree": 2, "disagree": 0}, "on_each_pair's_order": {"agree": 1, "disagree": 0}}, "PBE0-D3(BJ) against ωB97M-V": {"on_each_member's_sign": {"agree": 2, "disagree": 0}, "on_each_pair's_order": {"agree": 1, "disagree": 0}, "mean_difference": -0.315, "mean_absolute_difference_as_percent_of_the_mean_size": 5.9, "mean_absolute_difference_in_changes_between_members_as_percent_of_their_mean_size": 49.2}, "r²SCAN-D4 against ωB97M-V": {"on_each_member's_sign": {"agree": 2, "disagree": 0}, "on_each_pair's_order": {"agree": 1, "disagree": 0}, "mean_difference": -0.325, "mean_absolute_difference_as_percent_of_the_mean_size": 6.1, "mean_absolute_difference_in_changes_between_members_as_percent_of_their_mean_size": 71.4}, "B2GP-PLYP-D3(BJ) against ωB97M-V": {"on_each_member's_sign": {"agree": 2, "disagree": 0}, "on_each_pair's_order": {"agree": 1, "disagree": 0}, "mean_difference": 0.09, "mean_absolute_difference_as_percent_of_the_mean_size": 1.7, "mean_absolute_difference_in_changes_between_members_as_percent_of_their_mean_size": 15.9}, "CCSD(T) against ωB97M-V": {"on_each_member's_sign": {"agree": 2, "disagree": 0}, "on_each_pair's_order": {"agree": 1, "disagree": 0}, "mean_difference": -0.04, "mean_absolute_difference_as_percent_of_the_mean_size": 0.9, "mean_absolute_difference_in_changes_between_members_as_percent_of_their_mean_size": 15.9}}}]}